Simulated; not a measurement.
{"formula": "ZrTiGa2", "space_group": "Pmmm", "property": "optical response and colour of a metal", "method": {"name": "r²SCAN", "program": "dft", "known_error": "In our tests on 21 metals, its reflectance near 633 nm missed the measured one by 4 percentage points in the median, but by 19 to 28 in copper, TiN and AuAl₂, and in an earlier test by 38 in VN."}, "notes": ["The spectrum is that of independent particles, without local fields or spin–orbit coupling. The free electrons' damping isn't calculated, but taken as 0.1 eV. The transitions between bands are smeared by 0.1 eV, and their lifetimes, which would smooth peaks and dips, are left out.", "A reflectance is a flat surface's at normal incidence, and the colour is that of its mirror reflection in daylight. They and ε are means over polarisations. The film is free-standing and has that mean ε, and the sunlight is AM1.5G. The sphere is far smaller than the wavelength, and a value for a range is a mean over photon energy.", "These are the figures of the magnetic order that is given, and can change much with that order. The plasma energy and colour can be far off if the moments are false.", "The lowest plasmon is taken as the first energy at which ε₁ rises through zero with an ε₂ under 2, or under 5 if that zero is sharp. The strongest peak of energy loss can lie far higher. Over 8 eV ε₁ often grazes zero, so the plasmon can be many eV wide, and another zero could have counted. Its energy hasn't been tested against measurement."], "caution": "The crystal's structure or ground state is in some doubt; see the notes after the results.", "structure": {"cell": {"a": 2.919, "b": 3.969, "c": 5.915}, "sites": [["Zr", "1a", 0, 0, 0], ["Ti", "1c", 0, 0, 0.5], ["Ga", "2t", 0.5, 0.5, 0.2717]], "relaxed_in": "r²SCAN", "starting_structure": "a calculated one from the Alexandria database"}, "values": {"unscreened_plasma_energy_of_free_electrons_eV": 4.39, "least_unscreened_plasma_energy_over_polarisations_eV": 3.8, "polarisation_of_plasmon_and_onset": "along a", "lowest_plasmon_eV": 16.38, "interband_onset_eV": null, "reflectance_percent": {"450 nm": 48, "550 nm": 49, "633 nm": 53, "650 nm": 53}, "permittivity_at_633_nm": {"ε1": 0.95, "ε2": 20}, "interband_ε2": {"0.5 eV": 34, "0.75 eV": 40, "1 eV": 26, "1.25 eV": 25, "1.5 eV": 23, "2 eV": 19, "3 eV": 15, "5 eV": 11}, "colour_CIELAB": {"L*": 76, "a*": 2, "b*": 3, "C*": 3}, "sunlight_absorbed_by_an_opaque_piece_percent": 44, "daylight_through_a_10_nm_film_percent": 26, "width_of_hyperbolic_range_eV": 0.0, "absorption_of_a_small_sphere_in_water_um2_per_um3": {"400 to 700 nm": 14, "700 to 1350 nm": 5.7}, "mean_interband_ε2_from_800_to_2500_nm": 29}, "ground_state": {"method": "r²SCAN", "program": "dft", "energy_above_hull_meV_per_atom": 92, "magnetic_order": "antiferromagnetic"}, "notes_on_the_results": {"notes": ["The free electrons' plasma energy is 4.39 eV (4.7 along a, 4.6 along b and 3.8 along c). The plasmon is given for light polarised along a, where the crystal conducts best. That polarisation's ε₁ first rises through zero at 1.48 eV, but with an ε₂ of 21 that is too damped to count as a plasmon. The lowest zero that is sharp, or has little loss, is the plasmon at 16.38 eV.", "For light polarised along a, the ε₂ of the transitions between bands is already over 1 at 0.3 eV, the lowest energy that is looked at, so no onset is given. A clear window, in which it stays under 1 just above the plasmon, is looked for only where the plasmon lies under 5 eV.", "At 633 nm, by axis, ε is 1.2 + 22i along a, −0.61 + 17i along b and 2.2 + 21i along c. Depending on the polarisation, it reflects 54% along a, 51% along b and 52% along c, a contrast of 3 points.", "The absorption of a small sphere of it in water has no strong, clear peak between 0.5 and 5 eV, but rises to 47 μm² per μm³ by 5 eV. The sphere's plasmon needs ε₁ near −3.5 and a small ε₂.", "From 3.54 eV to 5.82 eV, ε₁ is negative for one polarisation and positive for another, and that is the widest of several such stretches. But to count as hyperbolic it has to be larger in size than ε₂ in both, and no such range is 0.05 eV wide. Within that stretch it comes nearest at 4.52 eV, where ε is 0.86 + 13i along a, 2.2 + 9.6i along b and −2.6 + 10i along c.", "The remaining notes are on the crystal's structure and ground state.", "Only some starts reach its moments, and DFT often gives such a metal moments that the real one lacks, so this one's may not be real."]}, "run_times": {"this_property": ["r²SCAN single point with independent-particle optics (8 atoms, 1,536 k-points, 768-point k-mesh for the optics, 113 bands, k·p interpolation between the k-points, spin-polarised): 2.2 min on 16 vCPUs (Intel Xeon)."]}}